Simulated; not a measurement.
{"formula": "C15H11FO", "space_group": "Cc", "property": "relaxed structure and formation energy", "method": {"name": "r²SCAN+rVV10", "program": "dft", "known_error": "On molecular and organic crystals with hydrogen in our tests, none with a Hubbard U, it put 14 formation energies 0.1 eV per atom below their measured enthalpies, and made volumes 5% too small, on average. Its competing phases and elements may have used any of our builds. Put on one zero, their energies agreed within 0.13 meV per atom in nine of ten, but about one magnetic run in fifty ended in another state."}, "notes": ["The hull is built from a list of measured and predicted phases of these elements, in the same method. Most of those were relaxed by a learned potential and then loosely by DFT, which in a few left the potential's cell as it was.", "The formation energy leaves out zero-point energy, which matters with so much hydrogen.", "The cohesive energy is relative to free atoms, and not to free molecules.", "An organic compound can lie far above the hull and still keep, since its bonds change only over high barriers.", "The groups are judged by their atoms' distances, and leave out bonds to metals.", "A label such as C1 counts that element's sites, in the structure's order.", "The formation energy is relative to graphite, H₂ molecules, O₂ molecules and F₂ molecules.", "Our list of phases has no other structure of this formula, so none was compared.", "In a crystal of molecules, the gap in r²SCAN+rVV10 was typically 35 to 45% narrower than by G₀W₀ in our tests."], "structure": {"cell": {"a": 24.689, "b": 5.624, "c": 7.518, "beta": 94.04}, "sites": [["C", "4a", 0, 0.0077, 0], ["C", "4a", 0.0202, 0.44, 0.1722], ["C", "4a", 0.0519, 0.0735, 0.0633], ["C", "4a", 0.0632, 0.2871, 0.1494], ["C", "4a", 0.1729, 0.268, 0.8656], ["C", "4a", 0.194, 0.4532, 0.9723], ["C", "4a", 0.205, 0.0724, 0.8319], ["C", "4a", 0.247, 0.4415, 0.0462], ["C", "4a", 0.2581, 0.0603, 0.9063], ["C", "4a", 0.2796, 0.2447, 0.0143], ["C", "4a", 0.3356, 0.2406, 0.1026], ["C", "4a", 0.3723, 0.0439, 0.0643], ["C", "4a", 0.4241, 0.0525, 0.1326], ["C", "4a", 0.4574, 0.3387, 0.5249], ["C", "4a", 0.4669, 0.1185, 0.6096], ["H", "4a", 0.0275, 0.3917, 0.7403], ["H", "4a", 0.1044, 0.3295, 0.1977], ["H", "4a", 0.1314, 0.2757, 0.8084], ["H", "4a", 0.1692, 0.3933, 0.4981], ["H", "4a", 0.189, 0.0709, 0.2473], ["H", "4a", 0.2639, 0.4174, 0.6311], ["H", "4a", 0.282, 0.0959, 0.3811], ["H", "4a", 0.3577, 0.1029, 0.4809], ["H", "4a", 0.4166, 0.3902, 0.4772], ["H", "4a", 0.4358, 0.2088, 0.2108], ["H", "4a", 0.4935, 0.3386, 0.9333], ["O", "4a", 0.3501, 0.3998, 0.2082], ["F", "4a", 0.0931, 0.0794, 0.5414]], "relaxed_in": "r²SCAN+rVV10", "before_relaxation": {"source": "a measured one from the Crystallography Open Database", "space_group": "Cc", "cell": {"a": 24.926, "b": 5.694, "c": 7.749, "beta": 94.75}, "sites": [["C", "4a", 0, 0.013, 0], ["C", "4a", 0.0204, 0.4355, 0.1728], ["C", "4a", 0.0515, 0.0754, 0.0651], ["C", "4a", 0.0627, 0.2834, 0.1511], ["C", "4a", 0.1754, 0.2667, 0.8677], ["C", "4a", 0.1959, 0.4458, 0.9744], ["C", "4a", 0.2072, 0.0758, 0.8334], ["C", "4a", 0.2485, 0.4349, 0.0489], ["C", "4a", 0.26, 0.0632, 0.9088], ["C", "4a", 0.2809, 0.242, 0.0163], ["C", "4a", 0.3368, 0.238, 0.1034], ["C", "4a", 0.3737, 0.0435, 0.0671], ["C", "4a", 0.4248, 0.0513, 0.1324], ["C", "4a", 0.4581, 0.3343, 0.5246], ["C", "4a", 0.4675, 0.1194, 0.6091], ["H", "4a", 0.0274, 0.4201, 0.732], ["H", "4a", 0.0984, 0.3216, 0.1943], ["H", "4a", 0.1394, 0.2749, 0.8176], ["H", "4a", 0.174, 0.4233, 0.4968], ["H", "4a", 0.1932, 0.0461, 0.259], ["H", "4a", 0.2624, 0.4416, 0.622], ["H", "4a", 0.2818, 0.0685, 0.3863], ["H", "4a", 0.361, 0.0858, 0.4977], ["H", "4a", 0.4225, 0.3761, 0.4834], ["H", "4a", 0.4348, 0.1836, 0.2026], ["H", "4a", 0.4936, 0.369, 0.9399], ["O", "4a", 0.3512, 0.3936, 0.2058], ["F", "4a", 0.0923, 0.0769, 0.5435]]}}, "values": {"formation_energy_eV_per_atom": -0.117, "energy_above_hull_meV_per_atom": 218, "cohesive_energy_eV_per_atom": 5.3, "band_gap_eV": 2.56, "gap_is_direct": false, "least_direct_gap_eV": 2.59, "density_g_per_cm3": 1.44, "volume_Å3_per_atom": 9.3, "magnetic_order": "none", "covalent_groups_of_non_metals_per_formula_unit": {"C15H11FO": 1}, "dimensions_of_bonding": 0, "is_polar": true, "nearest_neighbours_Å": {"C–H": 1.08, "C–O": 1.23, "C–C": 1.35, "C–F": 1.35}, "neighbours": {"C1, C2, C4, C5, C6, C7, C8, C9, C12, C13 and C14": "1 H at 1.08 to 1.09 Å and 2 C at 1.35 to 1.47 Å (C–C–C 118 to 128°)", "C3": "1 F at 1.35 Å and 2 C at 1.38 and 1.39 Å", "C10 and C15": "3 C at 1.40 to 1.49 Å", "C11": "1 O at 1.23 Å and 2 C at 1.47 and 1.49 Å", "H1, H2, H3, H4, H5, H6, H7, H8, H9, H10 and H11": "1 C at 1.08 to 1.09 Å", "O": "1 C at 1.23 Å", "F": "1 C at 1.35 Å"}, "lowest_mixture_of_other_formulas": [{"formula": "C", "share_of_atoms": 0.464}, {"formula": "CH4", "space_group": "I-43m", "share_of_atoms": 0.357, "formation_energy_eV_per_atom": -0.258, "structure_is_from": "the Materials Project"}, {"formula": "(H3O)F", "space_group": "Pnma", "share_of_atoms": 0.179, "formation_energy_eV_per_atom": -1.363, "structure_is_from": "the Materials Project"}], "energy_above_that_mixture_meV_per_atom": 218}, "measured": ["Measured at 93 K: a = 24.926 Å, b = 5.694 Å, c = 7.749 Å and β = 94.75° (Jing, Acta Crystallographica E, 2009; COD 2223340). The relaxed volume is 5.0% smaller. In the measured cell, the relaxed fractional coordinates put every atom but H within 0.05 Å of its measured place, and every H within 0.20 Å. A measured place of H is often rough, above all where it was found with X-rays, which hardly see H and put it too near the atom that it is bonded to."], "notes_on_the_results": {"notes": ["DFT reaches this structure both by itself and after a learned potential has taken the relaxation's first steps. No distortion of lower symmetry was looked for, except any that an order of spins or orbitals brings, so the crystal may be unstable against one.", "The strongest bonds, judged by their lengths, form separate C₁₅H₁₁OF groups, and the shortest contact between those is H–H at 2.33 Å. Between atoms other than H it is C–F at 3.13 Å.", "No moments survive from a start with parallel spins.", "The band gap is indirect, from a point near k = (0.33, 0.27, 0) to Γ. The least direct gap lies at Γ. Here k is in the reciprocal axes of the conventional cell."]}, "run_times": {"relaxation_and_ground_state": ["The learned potential PET-MAD, first guess at the structure, which DFT may not use (56 atoms): 30 s on 4 vCPUs (AMD EPYC).", "r²SCAN+rVV10 single point, 2 runs (56 atoms, 25 k-points, spin-polarised): 16 to 22 s each on 16 vCPUs (AMD EPYC).", "r²SCAN+rVV10 relaxation, 5 runs (56 atoms): from 12 s (25 k-points, 2 steps) to 42 s (25 k-points, 12 steps) on 16 vCPUs, summing to 1.9 min.", "r²SCAN+rVV10 single point with band energies, 2 runs (56 atoms, 25 k-points): 19 s (bands at 27 k-points) and 26 s (bands at 55 k-points) on 16 vCPUs (AMD EPYC).", "Together these used 54 vCPU-minutes."]}}